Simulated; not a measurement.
{"material": "amorphous Al₇₉Ti₂₁ oxide", "nominal_atomic_percent": {"Al": 30.33, "O": 61.61, "Ti": 8.06}, "how_its_cells_were_made": "The learned potential PET-MAD-S 1.6 cooled 6 melts of about 99 atoms (starting temperature 2800 to 3600 K) at 62 to 79 K/ps, with its pressure corrected to DFT's, to 45% of their starting temperature, and then to 300 K in a few ps. VASP, in r²SCAN+rVV10 without spin, then relaxed each glass's atoms and volume at 0 K. Springs kept the hot anions from pairing. So fast a quench leaves more disorder than a real glass has, and the composition may really crystallise or unmix.", "cell": "Number 4 of 6. One cell's values scatter about the glass's.", "atoms_in_the_cell": {"Al": 30, "O": 61, "Ti": 8}, "structure": {"method": "A learned potential's quench, last relaxed in r²SCAN+rVV10 by our DFT code.", "cubic_cell_side_angstrom": 10.089, "positions_angstrom": {"Al": [[6.1, 9.33, 3.38], [3.18, 5.07, 1.69], [0.73, 4.15, 4.38], [8.37, 7.17, 0.76], [3.72, 5.1, 4.28], [8.8, 0.47, 8.41], [7.7, 2.32, 6.35], [3.07, 7.04, 9.42], [8.97, 9.12, 4.31], [10.0, 2.05, 0.25], [8.14, 0.22, 1.45], [1.33, 5.65, 6.88], [7.75, 3.56, 9.31], [0.67, 4.81, 9.99], [3.27, 8.1, 2.3], [0.13, 3.13, 7.34], [9.22, 7.91, 7.05], [5.59, 8.82, 0.25], [4.86, 1.42, 8.95], [1.62, 0.02, 8.55], [3.01, 2.24, 3.58], [5.56, 1.7, 1.83], [5.73, 3.26, 4.58], [6.73, 6.73, 8.49], [1.01, 0.19, 2.29], [3.77, 9.52, 4.89], [2.58, 1.69, 0.48], [8.17, 4.99, 6.4], [6.15, 6.31, 4.22], [0.57, 8.32, 0.31]], "O": [[0.65, 5.55, 3.25], [4.86, 2.1, 3.36], [7.1, 2.05, 4.65], [9.63, 1.32, 2.0], [2.98, 1.16, 8.8], [2.45, 1.19, 2.23], [4.38, 1.75, 0.58], [2.72, 6.52, 7.64], [0.38, 10.07, 4.02], [1.48, 3.1, 0.44], [1.05, 0.44, 0.27], [5.49, 9.84, 8.94], [8.32, 1.08, 9.99], [1.26, 10.03, 6.82], [9.05, 3.84, 3.59], [9.06, 8.78, 1.17], [3.94, 8.95, 6.65], [4.62, 4.56, 0.85], [9.43, 1.94, 5.88], [7.85, 10.05, 3.3], [1.57, 8.56, 1.89], [4.08, 7.97, 0.66], [4.07, 3.54, 5.34], [2.97, 3.97, 3.01], [3.01, 1.03, 5.03], [4.29, 9.26, 3.15], [6.92, 5.12, 9.23], [8.45, 3.47, 7.66], [9.94, 6.6, 0.12], [7.96, 5.91, 1.88], [9.59, 7.57, 3.75], [6.73, 3.89, 6.08], [0.81, 4.63, 8.23], [7.22, 2.28, 2.01], [7.45, 0.83, 7.32], [2.11, 5.37, 5.22], [5.5, 4.78, 3.67], [4.84, 6.4, 8.7], [1.28, 2.55, 4.15], [6.16, 2.77, 9.22], [6.95, 7.72, 9.96], [0.52, 7.13, 6.23], [4.97, 1.39, 7.1], [0.08, 1.67, 8.47], [4.69, 6.42, 5.31], [7.75, 5.91, 4.88], [6.13, 7.88, 7.23], [1.92, 8.42, 9.21], [2.46, 8.3, 4.51], [6.22, 9.99, 1.52], [5.66, 9.78, 5.09], [2.27, 5.75, 0.32], [8.24, 6.44, 7.49], [9.94, 4.57, 5.95], [3.34, 6.41, 2.88], [9.22, 3.72, 0.16], [3.88, 3.66, 8.16], [8.42, 8.92, 5.91], [1.71, 2.65, 6.66], [6.5, 7.68, 3.28], [9.47, 8.94, 8.5]], "Ti": [[1.22, 7.07, 4.42], [4.3, 7.21, 6.9], [1.01, 1.08, 5.48], [5.11, 4.44, 9.28], [8.41, 2.17, 3.34], [5.96, 9.75, 6.91], [3.5, 2.52, 6.78], [8.85, 5.8, 3.36]]}}, "density": {"method": "The volume that VASP's r²SCAN+rVV10 gave after the learned potential's quench.", "known_error": "It was 4% from the measured density (root mean square) in 45 oxide glasses and dense films.", "g_per_cm3": 3.51}, "thermal_conductivity": {"method": "Calculated by the harmonic theory of Allen and Feldman, in r²SCAN+rVV10 without spin, by our plane-wave PAW DFT code. That relaxed the cell's atoms again at its volume, to 0.003 eV/Å, and found its force constants by perturbation theory, at 500 eV and Γ. They were interpolated to 4×4×4 wavevectors, with the long-ranged forces of the Born charges. A mode's diffusivity sums its couplings to the others by the heat flux, and we gave that sum's delta function a Gaussian's standard deviation of 1.5 meV, which is four spacings of the lower half of the modes. The modes have Bose–Einstein statistics, and the structure is frozen at every temperature. Anharmonicity, the long free paths of sound waves, any electrons' heat and a film's interfaces are left out.", "known_error": "It usually reads low, and it failed its check on films. For about 55 bulk oxide glasses at room temperature, it gave a median 0.8 of the measured value, and 0.65 to 1.1 for eight in ten. About a quarter of those were measured as diffusivities, which we multiplied by our own heat capacities. For 19 oxide and nitride films the median was 0.8 too, but that range was 0.5 to 1.6, and it predicted the changes between one laboratory's films no better than assuming none. In–Zn and In–Ga–Zn oxides read 0.45 to 0.75, and no oxide of Hf or Zr could be checked. Other temperatures are nearly unchecked, and the cold values can be much lower still, as Si₃N₄'s was at 100 K.", "at_300_k_w_per_m_k": 1.47, "along_x_y_and_z_at_300_k_w_per_m_k": [1.61, 1.42, 1.38], "by_temperature_w_per_m_k": {"100 K": 0.546, "150 K": 0.878, "200 K": 1.14, "250 K": 1.33, "300 K": 1.47, "400 K": 1.65, "500 K": 1.75, "600 K": 1.82}}, "dielectric_response": {"method": "Perturbation theory in r²SCAN+rVV10 by our DFT code, on a shifted 2×2×2 mesh, with the ions' part from the harmonic modes at Γ. One soft mode can dominate that part in a cell.", "known_error": "These weren't themselves checked against measurements. In 356 oxide cells both constants were a median 2% above those of a method in VASP, whose static constant erred by about 25% against measured oxides. That one was 1.6 to 1.8 times too high for five of nine films with much La or Zr, and only 0.4 to 0.6 of the four highest measured constants, those of Nb₂O₅, SrTa₂O₆, LaLuO₃ and a bismuth borate.", "electronic_dielectric_constant": 3.47, "static_dielectric_constant": 12.3, "mean_born_charges_e": {"Al": 2.96, "O": -2.02, "Ti": 4.34}}, "run_times": ["r²SCAN+rVV10 relaxation, perturbation theory with a field and Allen–Feldman sums in our DFT code (99 atoms): 746 s on 16 vCPUs (AMD EPYC)."]}